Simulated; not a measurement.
{"property": "adsorption energy", "adsorbate": "aniline", "adsorbate_name": "aniline", "adsorbate_formula": "C6H7N", "surface": "Mo(110), with half a layer of O in threefold hollows (2×1)", "series": ["Adsorption of ammonia and the primary amines, RNH2, on Mo(110), with half a layer of O in threefold hollows (2×1), changing the group R", "Adsorption of substituted benzenes on Mo(110), with half a layer of O in threefold hollows (2×1), changing the substituent", "Adsorption of aniline on metals with adsorbed O, changing the metal, with its usual cover of O", "Adsorption of aniline on the metals, nitrides and oxides that meet in selective deposition, changing the surface"], "definition": "The energy of the slab with one adsorbate, less those of the relaxed clean slab and the free adsorbate, so that a negative one means binding. It has no zero-point, thermal or spin–orbit term.", "method": "Plane-wave PAW DFT, with a dipole correction and Gaussian smearing of 0.2 eV, extrapolated to none. r²SCAN+rVV10 relaxed the slabs at a cutoff of 570 eV with a Γ-centred 3×3 mesh. rev-vdW-DF2 and vdW-DF2 each relaxed the lowest structure and its references again, with no search of its own (so a looser form may be lower in it) and with the slab scaled to its own lattice, at 510 eV (570 for vdW-DF2). The free adsorbate is in a box, at Γ with 0.01 eV of smearing, relaxed from a conformer that the learned potential OrbMol chose. The DFT code's cutoffs are the middle of a smooth edge, and its single points have its search for lower electronic states. The slab's runs have no spin.", "slab": "The slab was cut from the bulk crystal, with 4 atomic layers. The lowest 2 are held at the bulk's places. Its cell has 64 Mo and 8 O, and one adsorbate on one side, which is 0.89 per nm².", "search": "The learned potential PET-MAD with D3 and another learned potential proposed poses from 240 starts and 64 further moves. DFT took a few steps in 10 trials, and went on to relax 5. The search was for the whole molecule, and didn't look for its reactions, whose products may lie much lower. Starts were put in contact, so a barrier may lie between the gas and a structure here.", "known_errors": "This sort of face wasn't checked against measurements. On others r²SCAN+rVV10 mostly bound small adsorbates too strongly, with mean errors of 23% for atoms, radicals and CO on bare metals, 31% for other molecules there and 41% on bare conducting compounds. Against the RPA on its own structures, on Cu, Ru, Mo and TiN, r²SCAN+rVV10 bound molecules more strongly by 0.42 eV on average (44%, in 38 cases), and atoms and radicals by 0.45 eV (12%, in 17). rev-vdW-DF2 did so by 21% and 13%. In 70 random cases, two searches that were at least as thorough as this one differed by over 0.05 eV in five (by up to 1.2 eV, or about 50%), and in a sixth only one of them found a minimum with the molecule whole. So a lower structure is missed in a few per cent or more. In 25 cases, 1.3 to 2 times the area moved the energy by 0.02 eV on average (1%), and 0.19 at most. On ten metallic faces two more held layers moved CO's and O's energies by 0.06 eV on average (2%), and by 0.13 at most.", "notes": ["The pattern of O is borrowed from W(110)."], "adsorption_energy_eV": {"r²SCAN+rVV10": -1.38, "rev-vdW-DF2": -1.22, "vdW-DF2": -1.03}, "agreement": "The 3 functionals agree on the sign. They span 0.35 eV, or 25% of r²SCAN+rVV10's value.", "log10_of_the_desorption_rate_per_s": {"about": "Only an estimate, which takes the binding energy for the barrier. Its prefactor of 1e16 per second is assumed, and could be off by two or three powers of ten. Each 0.1 eV of error in the energy is about another, and r²SCAN+rVV10 mostly binds too strongly, so the true rate is probably higher, and may lie outside the range. A reaction may come first.", "150 °C": {"r²SCAN+rVV10": 0, "range_over_the_functionals": [0, 4]}, "300 °C": {"r²SCAN+rVV10": 4, "range_over_the_functionals": [4, 7]}}, "in_r²SCAN+rVV10": {"geometry": {"about": "A bond here is a distance within 0.4 Å of the sum of two covalent radii, or 0.3 Å with H.", "binding": "Its N is bonded to 1 Mo of the surface.", "bonds_to_the_surface": {"adsorbate N (which had bonds to 1 C and 2 H) to surface Mo (which had 1 O among its neighbours)": {"ang": [2.4], "bond_index_ICOBI": [0.28]}}, "height_of_its_lowest_N_over_the_outermost_O_ang": 1.3, "its_most_changed_bonds_free_and_adsorbed_ang": {"C–N": [[1.39, 1.437]], "N–H": [[1.007, 1.018], [1.007, 1.018]]}, "angles_free_and_adsorbed_deg": {"at its bonded N": [[112.3, 115.4, 115.4], [108.3, 110.8, 112.0]]}, "largest_move_in_the_slab_but_for_H_ang": {"Mo": 0.16}, "shortest_distance_to_its_periodic_images_ang": 5.91}, "parts_of_the_energy_eV": {"straining_the_slab": 0.21, "straining_the_adsorbate": 0.06, "between_its_periodic_images_without_the_slab": 0.0, "joining_the_two_in_those_shapes": -1.65}, "rVV10's_term_within_the_whole_eV": -0.56, "bader_charges_e": {"net_on_the_adsorbate's_atoms": 0.15, "at_its_closest_bonds_before_and_after": {"adsorbate N (which had bonds to 1 C and 2 H)": [-1.15, -1.15], "surface Mo (which had 1 O among its neighbours)": [0.37, 0.52]}}, "dipole_of_the_free_adsorbate_debye": 1.7, "work_function_clean_and_covered_eV": [5.17, 4.22], "d_band_centre_of_the_clean_site_from_the_fermi_level_eV": {"Mo": -0.37}, "structure": {"about": "In Å, from the slab's nearest atom, with z along the outward normal.", "cell_ang": [[10.891, 0.0, 0.0], [-3.63, 10.268, 0.0], [0.0, 0.0, 29.0]], "adsorbate": ["N 3.49 -0.99 1.32", "C 3.45 0.28 1.99", "C 2.28 1.03 1.98", "C 2.27 2.31 2.53", "C 3.43 2.84 3.08", "C 4.58 2.07 3.12", "C 4.60 0.79 2.58", "H 2.64 -1.53 1.48", "H 4.28 -1.54 1.63", "H 1.36 0.60 1.60", "H 1.35 2.89 2.52", "H 3.43 3.85 3.48", "H 5.49 2.47 3.56", "H 5.51 0.20 2.59"], "nearest_atoms_of_the_slab": ["O 0.00 0.00 0.00", "Mo 4.01 -0.87 -1.02", "O 0.95 -2.55 0.03", "O 5.57 0.06 0.03", "O 6.35 -2.55 0.04", "Mo 1.41 -0.93 -1.15", "Mo 0.53 1.64 -1.12", "O 4.58 2.59 -0.01", "Mo 2.34 -3.51 -1.11", "Mo 3.13 1.74 -1.16", "O -0.89 2.58 0.02", "Mo 4.94 -3.39 -1.17", "O 3.63 5.15 0.02", "Mo 6.89 -0.93 -1.12"]}}, "as_the_other_functionals_relaxed_it": {"rev-vdW-DF2": {"lattice_longer_by_percent": 0.1, "bond_from_its_N_to_Mo_ang": 2.39}, "vdW-DF2": {"lattice_longer_by_percent": 2.7, "bond_from_its_N_to_Mo_ang": 2.49}}, "orbital_levels_from_the_vacuum_eV": {"about": "An empty level within 1.2 eV of the vacuum is left out.", "r²SCAN+rVV10": {"free_adsorbate": {"highest_filled": -5.13}}}, "runs_below": "They are those on the slab with its adsorbate, and any that ran out of memory. The references' had like inputs, and are left out with their warnings. The first steps were stopped after six on purpose, which the DFT code can call a failure.", "run_times": ["relaxations with a learned potential, and not DFT (86 atoms): 32 s on one shared H100.", "search for poses with the learned potential PET-MAD-S 1.6.0 and D3 (86 atoms): 1,524 s on 16 vCPUs (AMD EPYC).", "r²SCAN+rVV10 first steps from several poses in the DFT code, 3 runs (86 atoms): 1,370 to 1,654 s each on 8 vCPUs (AMD EPYC).", "r²SCAN+rVV10 relaxation, 5 runs (86 atoms): 634 to 1,594 s each on 8 vCPUs (AMD EPYC).", "r²SCAN+rVV10 single point, 4 runs (86 atoms): 175 to 325 s each on 16 vCPUs (AMD EPYC).", "run in the DFT code that needed more memory, 2 runs: 136 to 353 s each on 8 vCPUs (AMD EPYC, Intel Xeon).", "rev-vdW-DF2 relaxation (86 atoms): 1,333 s on 8 vCPUs (AMD EPYC).", "rev-vdW-DF2 single point (86 atoms): 58 s on 16 vCPUs (AMD EPYC).", "vdW-DF2 relaxation (86 atoms): 891 s on 16 vCPUs (AMD EPYC).", "vdW-DF2 single point (86 atoms): 64 s on 16 vCPUs (AMD EPYC)."]}